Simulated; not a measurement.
{"formula": "ScWRh6", "space_group": "P4/mmm", "property": "relaxed structure and formation energy", "method": {"name": "r²SCAN", "program": "dft", "known_error": "On alloys and other crystals with few anions or none in our tests, it missed measured formation enthalpies by 0.05 eV per atom and volumes by 1.5% on average. Its competing phases and elements may have used any of our builds. Put on one zero, their energies agreed within 0.13 meV per atom in nine of ten, but about one magnetic run in fifty ended in another state."}, "notes": ["A learned potential took the relaxation's first steps, and DFT finished it. No distortion of lower symmetry was looked for, except any that an order of spins or orbitals brings, so the crystal may be unstable against one.", "The values with spin–orbit coupling rest on a further run, with no atom moved. All the others leave it out.", "The hull is built from a list of measured and predicted phases of these elements, in the same method. Most of those were relaxed by a learned potential and then loosely by DFT, which in a few left the potential's cell as it was.", "In our tests the cohesive energies of 22 transition metals missed by 0.4 eV per atom on average, and a compound carries its elements' errors in proportion.", "The states at the Fermi level are averaged over about 0.1 eV.", "A label such as Rh1 counts that element's sites, in the structure's order.", "The formation energy is relative to hcp Sc (ferromagnetic in r²SCAN, unlike the real metal; the moments lower that metal by about 40 meV per Sc atom), bcc W and fcc Rh.", "Our list of phases has no other structure of this formula, so none was compared."], "values": {"formation_energy_eV_per_atom": -0.501, "energy_above_hull_meV_per_atom": 0, "cohesive_energy_eV_per_atom": 6.08, "band_gap_eV": 0.0, "states_at_fermi_level_per_eV_per_atom": 0.56, "unenhanced_sommerfeld_coefficient_mJ_per_K2_per_mol_of_atoms": 1.32, "density_g_per_cm3": 12.21, "volume_Å3_per_atom": 14.38, "magnetic_order": "none", "formation_energy_with_spin_orbit_eV_per_atom": -0.494, "band_gap_with_spin_orbit_eV": 0.0, "states_at_fermi_level_with_spin_orbit_per_eV_per_atom": 0.57, "dimensions_of_bonding": 3, "is_polar": false, "nearest_neighbours_Å": {"Rh–Rh": 2.65, "W–Rh": 2.69, "Sc–Rh": 2.73}, "neighbours": {"Sc": "12 Rh (4 at 2.73 and 8 at 2.77 Å) [cuboctahedron]", "W": "12 Rh (8 at 2.69 and 4 at 2.73 Å) [cuboctahedron]", "Rh1": "8 Rh at 2.73 Å, 2 Sc at 2.73 Å and 2 W at 2.73 Å [cuboctahedron]", "Rh2": "8 Rh (2 at 2.65, 4 at 2.73 and 2 at 2.82 Å), 2 W at 2.69 Å and 2 Sc at 2.77 Å [cuboctahedron]"}, "shortest_distances_of_other_pairs_Å": {"Sc–Sc": 3.86, "W–W": 3.86, "Sc–W": 3.86}, "lowest_mixture_of_other_formulas": [{"formula": "ScRh3", "space_group": "Pm-3m", "share_of_atoms": 0.5, "formation_energy_eV_per_atom": -0.646, "structure_is_from": "the Materials Project"}, {"formula": "WRh3", "space_group": "P6_3/mmc", "share_of_atoms": 0.5, "formation_energy_eV_per_atom": -0.28, "structure_is_from": "the Materials Project"}], "energy_above_that_mixture_meV_per_atom": -38}, "structure": {"cell": {"a": 5.463, "c": 3.855}, "sites": [["Sc", "1a", 0, 0, 0], ["W", "1c", 0.5, 0.5, 0], ["Rh", "2f", 0, 0.5, 0], ["Rh", "4k", 0.2577, 0.2577, 0.5]], "relaxed_in": "r²SCAN", "before_relaxation": {"source": "a calculated one from the Alexandria database", "space_group": "P4/mmm", "cell": {"a": 5.518, "c": 3.884}, "sites": [["Sc", "1a", 0, 0, 0], ["W", "1c", 0.5, 0.5, 0], ["Rh", "2f", 0, 0.5, 0], ["Rh", "4k", 0.2579, 0.2579, 0.5]]}}, "notes_on_the_results": {"notes": ["The relaxed crystal is itself among the listed phases, one from Alexandria.", "No lower state came from starting with parallel spins."]}, "run_times": {"relaxation_and_ground_state": ["The learned potential PET-MAD, first guess at the structure, which DFT may not use (8 atoms): 15 s on 4 vCPUs (AMD EPYC).", "r²SCAN single point, 5 runs (8 atoms): from 9 s (300 k-points, light settings) to 17 s (784 k-points) on 4 vCPUs (AMD EPYC), summing to 61 s.", "r²SCAN relaxation (8 atoms, 320 k-points, 5 steps): 14 s on 4 vCPUs (AMD EPYC).", "r²SCAN relaxation (8 atoms, 784 k-points, 4 steps): 9 s on 16 vCPUs (AMD EPYC).", "r²SCAN single point with band energies (8 atoms, 350 k-points, bands at 194 k-points): 16 s on 4 vCPUs (AMD EPYC).", "r²SCAN single point with density of states (8 atoms, 250 k-points, 2,000-point k-mesh for the density of states): 21 s on 4 vCPUs (AMD EPYC).", "r²SCAN+SOC single point with density of states (8 atoms, 250 k-points, 2,000-point k-mesh for the density of states): 26 s on 16 vCPUs (AMD EPYC).", "Together these used 18 vCPU-minutes."]}}